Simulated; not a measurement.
{"formula": "Y2PtCuGa4", "space_group": "Amm2", "property": "relaxed structure and formation energy", "method": {"name": "r²SCAN", "program": "dft", "known_error": "On alloys and other crystals with few anions or none in our tests, it missed measured formation enthalpies by 0.05 eV per atom and volumes by 1.5% on average. Its competing phases and elements may have used any of our builds. Put on one zero, their energies agreed within 0.13 meV per atom in nine of ten, but about one magnetic run in fifty ended in another state."}, "notes": ["A learned potential took the relaxation's first steps, and DFT finished it. No distortion of lower symmetry was looked for, except any that an order of spins or orbitals brings, so the crystal may be unstable against one.", "The values with spin–orbit coupling rest on a further run, with no atom moved. All the others leave it out.", "The hull is built from a list of measured and predicted phases of these elements, in the same method. Most of those were relaxed by a learned potential and then loosely by DFT, which in a few left the potential's cell as it was.", "In our tests the cohesive energies of 22 transition metals missed by 0.4 eV per atom on average, and a compound carries its elements' errors in proportion.", "The states at the Fermi level are averaged over about 0.1 eV.", "A label such as Y1 counts that element's sites, in the structure's order.", "The formation energy is relative to hcp Y (ferromagnetic in r²SCAN, unlike the real metal; the moments lower that metal by about 40 meV per Y atom), fcc Pt, fcc Cu and α-Ga.", "Our list of phases has no other structure of this formula, so none was compared."], "structure": {"cell": {"a": 6.565, "b": 4.321, "c": 10.099}, "sites": [["Y", "2a", 0, 0, 0], ["Y", "2b", 0.5, 0, 0.1701], ["Pt", "2a", 0, 0, 0.2883], ["Cu", "2b", 0.5, 0, 0.8815], ["Ga", "4c", 0.2005, 0, 0.7161], ["Ga", "4c", 0.3074, 0, 0.4565]], "relaxed_in": "r²SCAN", "before_relaxation": {"source": "a calculated one from the Open Quantum Materials Database", "space_group": "Amm2", "cell": {"a": 6.589, "b": 4.367, "c": 10.143}, "sites": [["Y", "2a", 0, 0, 0], ["Y", "2b", 0.5, 0, 0.1729], ["Pt", "2a", 0, 0, 0.2884], ["Cu", "2b", 0.5, 0, 0.883], ["Ga", "4c", 0.2011, 0, 0.7147], ["Ga", "4c", 0.3066, 0, 0.4586]]}}, "values": {"formation_energy_eV_per_atom": -0.792, "energy_above_hull_meV_per_atom": 17, "cohesive_energy_eV_per_atom": 4.44, "band_gap_eV": 0.0, "states_at_fermi_level_per_eV_per_atom": 0.27, "unenhanced_sommerfeld_coefficient_mJ_per_K2_per_mol_of_atoms": 0.63, "density_g_per_cm3": 8.29, "volume_Å3_per_atom": 17.9, "magnetic_order": "none", "formation_energy_with_spin_orbit_eV_per_atom": -0.789, "band_gap_with_spin_orbit_eV": 0.0, "states_at_fermi_level_with_spin_orbit_per_eV_per_atom": 0.27, "dimensions_of_bonding": 3, "is_polar": true, "nearest_neighbours_Å": {"Ga–Ga": 2.53, "Cu–Ga": 2.58, "Pt–Ga": 2.63, "Y–Cu": 2.91, "Y–Pt": 2.91}, "neighbours": {"Y1": "3 Pt (1 at 2.91 and 2 at 3.04 Å), 10 Ga (4 at 2.99, 2 at 3.15 and 4 at 3.34 Å), 2 Cu at 3.49 Å and 2 Y at 3.70 Å", "Y2": "3 Cu (1 at 2.91 and 2 at 3.04 Å), 10 Ga (4 at 2.96, 2 at 3.16 and 4 at 3.30 Å), 2 Pt at 3.49 Å and 2 Y at 3.70 Å", "Pt": "6 Ga (4 at 2.63 and 2 at 2.64 Å) and 3 Y (1 at 2.91 and 2 at 3.04 Å)", "Cu": "6 Ga (2 at 2.58 and 4 at 2.62 Å) and 3 Y (1 at 2.91 and 2 at 3.04 Å)", "Ga1": "1 Cu at 2.58 Å, 2 Ga at 2.63 and 2.71 Å, 2 Pt at 2.63 Å and 5 Y (2 at 2.96, 1 at 3.15 and 2 at 3.34 Å) [2 more Ga at 3.33 Å]", "Ga2": "2 Ga at 2.53 and 2.71 Å, 2 Cu at 2.62 Å, 1 Pt at 2.64 Å and 5 Y (2 at 2.99, 1 at 3.16 and 2 at 3.30 Å)"}, "lowest_mixture_of_other_formulas": [{"formula": "Y2Cu3Ga5", "space_group": "Ibam", "share_of_atoms": 0.417, "formation_energy_eV_per_atom": -0.536, "structure_is_from": "Alexandria"}, {"formula": "YPtGa2", "space_group": "Cmcm", "share_of_atoms": 0.333, "formation_energy_eV_per_atom": -1.015, "structure_is_by_analogy": true}, {"formula": "YGa2", "space_group": "P6/mmm", "share_of_atoms": 0.125, "formation_energy_eV_per_atom": -0.773, "structure_is_from": "the Materials Project"}, {"formula": "YPtGa", "space_group": "Pnma", "share_of_atoms": 0.125, "formation_energy_eV_per_atom": -1.203, "structure_is_from": "the Materials Project"}], "energy_above_that_mixture_meV_per_atom": 17}, "notes_on_the_results": {"notes": ["No lower state came from starting with parallel spins."]}, "run_times": {"relaxation_and_ground_state": ["The learned potential PET-MAD, first guess at the structure, which DFT may not use (8 atoms): 12 s on 4 vCPUs (AMD EPYC).", "r²SCAN single point, 5 runs (8 atoms): from 17 s (72 k-points, spin-polarised) to 49 s (600 k-points) on 4 vCPUs (AMD EPYC), summing to 2.4 min.", "r²SCAN relaxation, 2 runs (8 atoms): 14 s (300 k-points, 6 steps) and 17 s (600 k-points, 5 steps) on 16 vCPUs (AMD EPYC).", "r²SCAN single point with band energies (8 atoms, 288 k-points, bands at 262 k-points): 17 s on 16 vCPUs (AMD EPYC).", "r²SCAN single point with density of states (8 atoms, 144 k-points, 1,152-point k-mesh for the density of states): 23 s on 4 vCPUs (AMD EPYC).", "r²SCAN+SOC single point with density of states (8 atoms, 144 k-points, 1,152-point k-mesh for the density of states): 29 s on 16 vCPUs (AMD EPYC).", "Together these used 32 vCPU-minutes."]}}